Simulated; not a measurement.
{"formula": "CsTmZnTe3", "space_group": "Cmcm", "property": "point defect", "of": {"defect": "Zn vacancy"}, "method": {"name": "HSE06 supercell at one k-point, with the atoms held where r²SCAN+rVV10 left them after a search in PBEsol, and corrected for its size", "program": "VASP 6.6.1, with our DFT code for the band gap and the permittivities, and pydefect 0.10.1 for the correction", "known_error": "This sort of defect wasn't checked systematically, but donors' levels deeper than 0.1 eV were 0.3 eV from measured ones on average, and anion vacancies' 0.5 eV; it binds localised holes less deeply than our study in r²SCAN, by up to 2 eV in the widest gaps."}, "notes": ["Charges from +2 to −2 were calculated, in a supercell of 48 atoms whose images lie 10.6 Å apart. There, at one mean-value k-point, away from Γ, VASP relaxed 30 defect structures with PBEsol, and then, with r²SCAN+rVV10, the best at each charge that the defect held. A relaxation stops, often at its first step in the second functional, once it is predicted to gain under 4 meV more in the first or 8 meV in the second, and that gain is counted. One that runs out of steps may have up to 50 meV left. The size correction (after Kumagai and Oba) uses a static permittivity of 7.1 to 13.5 by axis.", "At a charge of 0 or above, the vacancy's holes can bond the anions around it in many ways. So further starting structures brought those anions together, or moved one towards the empty site. The most promising new structures, if any, were also relaxed in r²SCAN+rVV10, and count where it finds them clearly lower. A still lower one isn't ruled out.", "The remaining notes are on the crystal's structure and ground state.", "Tm is calculated as trivalent, with its 4f electrons held in the core, so their moment and levels are left out. Its PAW file is pslibrary's, regenerated with an added f projector that was set by agreement with VASP.", "Tm's empty 4f level may really lie below the conduction band, and narrow the gap.", "The gap in r²SCAN+rVV10 is typically 20 to 30% too narrow, by our tests.", "With spin–orbit coupling a gap in r²SCAN+rVV10 is usually too narrow, so it needn't be nearer the real one than the gap without.", "The ground state's values with spin–orbit coupling are our DFT code's without it, plus the changes that VASP finds in r²SCAN, since our DFT code can't add it with our PAW files that hold 4f electrons in the core."], "caution": "Some of these results are doubtful; see the notes after them.", "values": {"host_band_gap_eV": 2.09, "stable_charges": null, "transition_levels": [{"charges": "+2/-1", "above_valence_band_eV": null, "below_conduction_band_eV": null}, {"charges": "-1/-2", "above_valence_band_eV": 0.43, "below_conduction_band_eV": 1.66}]}, "structure": {"cell": {"a": 4.346, "b": 16.742, "c": 11.509}, "sites": [["Cs", "4c", 0, 0.2549, 0.25], ["Tm", "4a", 0, 0, 0], ["Zn", "4c", 0, 0.5401, 0.25], ["Te", "4c", 0, 0.9419, 0.25], ["Te", "8f", 0, 0.3784, 0.5547]], "relaxed_in": "r²SCAN+rVV10", "starting_structure": "a measured one from the Crystallography Open Database"}, "ground_state": {"method": "r²SCAN+rVV10", "program": "our DFT code", "energy_above_hull_meV_per_atom": 0, "magnetic_order_without_4f_moments": "none"}, "notes_on_the_results": {"notes": ["VASP then ran HSE06 on three of the defect's structures and on the perfect cell, with the atoms held. Those are the states that were stable in r²SCAN or might become so, and the hybrid hasn't tested any other charge. The valence-band top is the perfect cell's highest level, moved by r²SCAN's step from its k-point to the true top, and the gap of 2.1 eV is HSE06's by our DFT code. These values leave out spin–orbit coupling, which narrows the ground state's gap by 0.24 eV. The 4f electrons of Tm are held in the core, so any band edge, level or trapping that they would bring is left out.", "As the Fermi level rises through the gap, the defect's charge seems to go from +2 to −1, then −2. (+2/−1) isn't settled: at a charge of 0, a further hole may well be held like the one before it, but this method can't show by how much. The charge of +2 may not be stable at all, since the state at a charge of 0 may lie lower. (−1/−2) lies 0.43 eV above the valence-band top and 1.66 eV below the conduction-band bottom.", "Counting from the valence-band top, the study from r²SCAN+rVV10's energies, in the same gap, has (0/−1) not settled; (−1/−2) at 0.67 eV. That study's energy at a charge of −1 isn't plain r²SCAN's, whose self-interaction tends to spread a carrier. The trapped hole's energy is taken from its orbital, as calculated in the same structure without that carrier.", "At a charge of −2, its 4 nearest Te (at first 2.63 to 2.72 Å away) move about 0.1 Å outwards. At a charge of −1, with one unpaired electron and 56% of the atoms' spin on one Te, its 4 nearest Te (at first 2.63 to 2.72 Å away) move by up to 0.2 Å outwards and 0.2 Å inwards. At a charge of +2, one Te atom nearby moves 2.8 Å, into the empty site, and then has 4 Te at 2.86 to 3.48 Å and 1 Tm at 3.48 Å.", "With self-interaction taken out, the study in r²SCAN traps a hole 0.67 eV from the valence-band top, at a charge of −1. Methods can differ by half an eV or more on such a carrier, even on one structure.", "These further numbers aren't settled. By HSE06's own states, at +2, −1 and −2, (+2/−1) lies 0.17 eV above the valence-band top.", "At a charge of +2 it has in effect become Te on Zn's site beside a vacancy of Te. No barrier to that change was calculated, so a plain vacancy may persist, with other levels. Only the nearest neighbours are listed, so longer bonds may be left out.", "The remaining notes are on the crystal's structure and ground state.", "The ground state's band edges weren't searched for again with spin–orbit coupling, so its gap with that may be too wide."]}, "run_times": {"this_property": ["Our DFT code, r²SCAN single point, 2 runs (12 atoms): 7 s (24 k-points) and 13 s (120 k-points) on 4 vCPUs (AMD EPYC).", "Our DFT code, r²SCAN single point with band energies (12 atoms, 24 k-points, bands at 49 k-points): 9 s on 16 vCPUs (Intel Xeon).", "Our DFT code, r²SCAN single point with band energies, 2 runs (12 atoms): 7 s (24 k-points, bands at 8 k-points) and 18 s (81 k-points, bands at 4 k-points) on 4 vCPUs.", "Our DFT code, HSE06 single point with band energies (12 atoms, 24 k-points, bands at 1 k-point): 2.1 min on 16 vCPUs (Intel Xeon).", "Our DFT code, r²SCAN DFPT Γ-point phonons, permittivity and Born charges with their ground state (12 atoms, 48 k-points, 768-point k-mesh for the field's response in a reduced basis): 4.2 min on one H100 GPU.", "pydefect, finite-size charge corrections, 35 runs: 2 to 4 s each on 4 vCPUs, summing to 81 s.", "Its runs, timed or not, include those on the perfect crystal, and the semilocal search for the defect's structures."]}}